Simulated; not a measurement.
{"formula": "V2O2F3", "space_group": "P-1", "property": "dielectric response", "method": {"name": "r²SCAN+U (U = 1 eV on V) finite displacements for the vibrations and the Born charges, by forces and Berry phases, and HSE06 perturbation theory for the electronic permittivity, at 0 K, in its magnetic order and averaged over that order's domains", "program": "dft", "known_error": "In our tests of this method on magnetic insulators in which HSE06 gave a value, most of them with a U, the electronic permittivity was typically 5% from the measured one (12 crystals, whose mean errors reached 10%), and the static one typically 7% (15, many measured at room temperature, whose mean errors reached 21%)."}, "notes": ["Perturbation theory here doesn't take r²SCAN with spin, so the electronic permittivity is HSE06's, on the same structure.", "The indices and the reflectance, at normal incidence, hold well below the gap and above the vibrations, and the polarisability is by Clausius and Mossotti's relation. A single permittivity is a mean over directions, and the single index and the reflectance follow from the mean electronic permittivity. The principal indices are listed lowest first, and the birefringence is their spread.", "Tensors have x along a and y in the plane of a and b, and a Born tensor is that of the atom at its site's listed position, with a row for each direction of the field. An element's sites are numbered in the structure's order.", "The listed frequencies are harmonic, at Γ and transverse, with each degenerate set given once. Stability away from Γ wasn't calculated.", "The remaining notes are on the crystal's structure and ground state.", "In our tests on five chlorides and bromides, the gap in r²SCAN with a U was up to 1.5 eV too narrow. We have tested no fluoride, whose gap may be several eV too narrow.", "r²SCAN+U can choose the wrong magnetic order, or give one to a crystal that really has none.", "With a U, an order of the d orbitals can distort a crystal far more than it really does."], "caution": "Some of these results are doubtful; see the notes after them.", "structure": {"cell": {"a": 4.674, "b": 5.355, "c": 6.579, "alpha": 102.29, "beta": 109.56, "gamma": 90.17}, "sites": [["V", "2i", 0.0643, 0.2159, 0.1902], ["V", "2i", 0.3929, 0.2809, 0.7957], ["O", "2i", 0.1298, 0.1216, 0.9091], ["O", "2i", 0.2635, 0.6239, 0.9031], ["F", "2i", 0.0907, 0.241, 0.4927], ["F", "2i", 0.3359, 0.5304, 0.2997], ["F", "2i", 0.4531, 0.0405, 0.2932]], "relaxed_in": "r²SCAN+U (U = 1 eV on V)", "starting_structure": "a guess, made by putting other elements into another crystal's structure, and relaxing or resizing it with learned potentials"}, "values": {"static_permittivity": 13.4, "electronic_permittivity": 4.3, "ionic_permittivity": 9.14, "refractive_index": 2.07, "principal_refractive_indices": [1.898, 2.03, 2.276], "birefringence": 0.377, "reflectance_below_the_gap": 0.122, "electronic_polarisability_Å3_per_formula_unit": 9.45, "static_permittivity_tensor": [[14.4, -1.8, 0.26], [-1.8, 17.7, -0.34], [0.26, -0.34, 8.25]], "electronic_permittivity_tensor": [[4.42, -0.47, 0.02], [-0.47, 4.87, -0.11], [0.02, -0.11, 3.61]], "born_charges_e": [{"site": "V1", "mean": 4.73, "tensor": [[4.47, -0.72, 0.35], [-1.33, 5.74, 0.34], [-0.15, -0.05, 3.98]]}, {"site": "V2", "mean": 3.65, "tensor": [[4.39, -0.18, -0.66], [0.62, 3.75, -0.63], [-0.08, -0.09, 2.83]]}, {"site": "O1", "mean": -1.78, "tensor": [[-1.97, -0.48, 1.08], [-0.66, -2.21, -0.85], [0.41, -0.03, -1.16]]}, {"site": "O2", "mean": -2.45, "tensor": [[-2.37, 1.3, -0.52], [2.94, -3.97, 0.86], [-0.3, 0.11, -1.02]]}, {"site": "F1", "mean": -1.45, "tensor": [[-0.62, 0.03, -0.25], [-0.4, -0.6, 0.07], [0.14, 0.25, -3.14]]}, {"site": "F2", "mean": -1.5, "tensor": [[-1.97, -1.18, 0.03], [-1.44, -1.82, 0.27], [-0.01, -0.08, -0.71]]}, {"site": "F3", "mean": -1.2, "tensor": [[-1.95, 1.24, -0.04], [0.27, -0.88, -0.06], [-0.01, -0.1, -0.78]]}], "infrared_active_frequencies_cm-1": [151, 193, 212, 221, 252, 288, 293, 334, 373, 380, 417, 424, 462, 469, 483, 535, 580, 655], "permittivity_that_each_adds": [0.33, 0.85, 1.02, 0.11, 0.37, 0.64, 0.19, 1.19, 0.08, 0.2, 0.06, 0.28, 0.26, 0.93, 0.88, 1.12, 0.24, 0.39], "other_optical_frequencies_cm-1": [137, 180, 188, 198, 208, 214, 237, 252, 287, 316, 355, 369, 394, 406, 433, 461, 478, 486, 527, 623, 719], "highest_polar_longitudinal_frequency_cm-1": 861}, "ground_state": {"method": "r²SCAN+U", "program": "dft", "energy_above_hull_meV_per_atom": 8, "magnetic_order": "ferromagnetic"}, "notes_on_the_results": {"notes": ["Of the 9.14 that the ions add to the mean permittivity, 1.19 comes from the vibration at 334 cm⁻¹ (kinetic energy 67% O and 27% V), 1.12 from that at 535 cm⁻¹ (62% O, 24% V and 14% F) and 1.02 from that at 212 cm⁻¹ (59% F and 35% V). The lowest vibration that adds 0.1 or more is at 151 cm⁻¹ (94% F), and adds 0.33. The polar vibrations' mean frequency, weighted by what each adds and taken over inverse squares, is 292 cm⁻¹.", "The lowest optical vibration's kinetic energy is 82% F and 13% V, and the highest one's 84% O and 10% V.", "Where the gap without exact exchange is narrow or closed, as it is here, HSE06's electronic permittivity can be far off.", "Whether it has a gap depends on its magnetic state, since it is a metal in at least one other that was tried.", "The structure's symmetry forbids piezoelectricity.", "For comparison, the crystal was relaxed again and calculated wholly in PBEsol, with a U of 2.4 eV on V. Its volume there is 0.4% smaller. Its gap on the k-mesh is then 0.62 eV. That gives a mean electronic permittivity of 7.32 and a static one of 17.9, with the lowest vibration at 132 cm⁻¹. That relaxation, and any run in PBEsol with phonons or Berry phases, count in this record's times, but not in its values.", "The remaining notes are on the crystal's structure and ground state.", "The crystal's relaxation began in space group C2/c with 14 atoms in the primitive cell, and didn't keep that symmetry."]}, "run_times": {"this_property": ["r²SCAN+U finite-difference Γ-point phonons with their ground state (14 atoms, 280 k-points, spin-polarised): 59 min on 16 vCPUs (AMD EPYC).", "r²SCAN+U single point with Berry-phase polarisation, 85 runs (14 atoms, 336 k-points, spin-polarised): 28 s to 2.4 min each on 16 vCPUs, summing to 84 min.", "HSE06 single point (14 atoms, 48 k-points, spin-polarised): 12 min on 16 vCPUs (AMD EPYC).", "HSE06 DFPT permittivity and Born charges with their ground state (14 atoms, 48 k-points, further k-points of its own for the field's response, spin-polarised): 4.6 min on 32 vCPUs (AMD EPYC).", "PBEsol+U single point, 4 runs (14 atoms, spin-polarised): from 12 s (36 k-points, light settings) to 30 s (72 k-points) on 4 vCPUs (AMD EPYC), summing to 78 s.", "PBEsol+U single point (14 atoms, 288 k-points, spin-polarised): 28 s on 16 vCPUs (AMD EPYC).", "PBEsol+U search for the lowest filling of the orbitals, 2 runs (14 atoms, spin-polarised, light settings): 18 s (16 k-points) and 69 s (18 k-points) on 4 vCPUs (AMD EPYC).", "PBEsol+U relaxation, 2 runs (14 atoms, spin-polarised): 40 s (280 k-points, 2 steps) and 51 s (120 k-points, 10 steps) on 16 vCPUs (AMD EPYC).", "PBEsol+U single point with band energies, 3 runs (14 atoms, 280 k-points, spin-polarised): from 27 s (bands at 75 k-points) to 46 s (bands at 437 k-points) on 16 vCPUs (AMD EPYC), summing to 1.7 min.", "PBEsol+U DFPT Γ-point phonons, permittivity and Born charges with their ground state (14 atoms, 280 k-points, further k-points of its own for the field's response, spin-polarised): 12 min on 16 vCPUs (AMD EPYC).", "Together these used 48 vCPU-hours."]}}